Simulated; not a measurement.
{"formula": "Ta2NiGa3", "space_group": "P6_3/mmc", "property": "Bader charges", "method": {"name": "r²SCAN, with Bader's analysis of the density", "program": "our DFT code", "known_error": "In our tests on over 100 crystals, our DFT code's and VASP's mean charges of an element differed by 0.01 e in the median, and by about 0.3 e at most, in perchlorates, where our DFT code's match a calculation with all the electrons."}, "notes": ["A Bader charge is not an oxidation state: in a salt it's usually smaller, and in an alloy it also counts how the atoms share the space.", "Our own script averages the atoms' charges, and gives any maximum of the density on a bond between two like atoms of a non-metal or metalloid to those atoms.", "Electrons between the atoms, as in an electride, count as an atom's unless the density has a maximum there.", "The values leave out spin–orbit coupling."], "structure": {"cell": {"a": 5.047, "c": 7.814}, "sites": [["Ta", "4f", "1/3", "2/3", 0.0672], ["Ni", "2a", 0, 0, 0], ["Ga", "6h", 0.8314, 0.6628, 0.25]], "relaxed_in": "r²SCAN", "starting_structure": "a calculated one from the Alexandria database"}, "values": {"mean_charges_e": {"Ta": 0.7, "Ni": -0.63, "Ga": -0.26}, "mean_basin_volumes_Å3": {"Ta": 16.2, "Ni": 13.1, "Ga": 13.6}}, "ground_state": {"method": "r²SCAN", "program": "our DFT code", "energy_above_hull_meV_per_atom": 0, "magnetic_order": "none"}, "run_times": {"this_property": ["Our DFT code, r²SCAN single point with Bader charges (12 atoms, 700 k-points): 30 s on 4 vCPUs (AMD EPYC)."]}}